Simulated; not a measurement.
{"formula": "TcP4", "space_group": "Pbca", "property": "Bader charges", "method": {"name": "r²SCAN, with Bader's analysis of the density", "program": "our DFT code", "known_error": "In our tests on over 100 crystals, our DFT code's and VASP's mean charges of an element differed by 0.01 e in the median, and by about 0.3 e at most, in perchlorates, where our DFT code's match a calculation with all the electrons."}, "notes": ["Sites are numbered by element in the order of the structure's list, and are given only where an element's atoms differ by 0.05 e or more.", "A Bader charge is not an oxidation state: in a salt it's usually smaller, and in an alloy it also counts how the atoms share the space.", "Our own script averages the atoms' charges, and gives any maximum of the density on a bond between two like atoms of a non-metal or metalloid to those atoms."], "values": {"mean_charges_e": {"Tc": 0.46, "P": -0.12}, "charges_of_unlike_sites_e": {"P1": -0.15, "P2": -0.1, "P3": -0.05, "P4": -0.18}, "mean_basin_volumes_Å3": {"Tc": 14.9, "P": 15.9}}, "structure": {"cell": {"a": 6.265, "b": 9.252, "c": 10.861}, "sites": [["Tc", "8c", 0.1212, 0.1091, 0.0755], ["P", "8c", 0.0022, 0.2076, 0.4304], ["P", "8c", 0.0598, 0.2177, 0.7355], ["P", "8c", 0.1902, 0.5534, 0.7383], ["P", "8c", 0.2418, 0.5433, 0.4187]], "relaxed_in": "r²SCAN", "starting_structure": "a calculated one from the Materials Project"}, "ground_state": {"method": "r²SCAN", "program": "our DFT code", "energy_above_hull_meV_per_atom": 0, "magnetic_order": "none"}, "notes_on_the_results": {"notes": ["The remaining notes are on the crystal's structure and ground state.", "At its size, the gap in r²SCAN is typically 20 to 40% too narrow, by our tests, and can be under half the real one."]}, "run_times": {"this_property": ["Our DFT code, r²SCAN single point with Bader charges (40 atoms, 60 k-points): 27 s on 16 vCPUs (AMD EPYC)."]}}